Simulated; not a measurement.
{"formula": "Tl2GeSe3", "space_group": "P-1", "property": "point defect", "of": {"defect": "Ge on Se's site", "site": ["Se", "2i", 0.4842, 0.6025, 0.7353]}, "method": {"name": "r²SCAN+rVV10 supercell at one k-point, searched from several starting structures in PBEsol, corrected for its size, and set against HSE06's band edges", "program": "VASP 6.6.1, with our DFT code for the band edges and the permittivity, and pydefect 0.10.1 for the correction"}, "notes": ["Charges from +4 to −2 were calculated, in a supercell of 48 atoms whose images lie 11.2 Å apart. There, at one mean-value k-point, away from Γ, VASP relaxed 24 defect structures with PBEsol, and then, with r²SCAN+rVV10, the best at each charge that the defect held. A relaxation stops, often at its first step in the second functional, once it is predicted to gain under 4 meV more in the first or 8 meV in the second, and that gain is counted. One that runs out of steps may have up to 50 meV left. The size correction (after Kumagai and Oba) uses a static permittivity of 15 to 28 by axis. Of three sites it is on the one that is lowest at a charge of −2, by 0.02 and 0.14 eV in PBEsol. Its other charges were started only there, and on another site its levels may differ.", "The remaining notes are on the crystal's structure and ground state.", "The gap in r²SCAN+rVV10 is typically 20 to 30% too narrow, by our tests."], "caution": "Some of these results are doubtful; see the notes after them.", "values": {"host_band_gap_eV": 1.6, "stable_charges": [2, 1, 0, -2], "further_charges_may_be_stable": true, "transition_levels": [{"charges": "+2/+1", "above_valence_band_eV": 0.52, "below_conduction_band_eV": 1.08}, {"charges": "+1/0", "above_valence_band_eV": 0.71, "below_conduction_band_eV": 0.89}, {"charges": "0/-2", "above_valence_band_eV": 1.05, "below_conduction_band_eV": 0.55}], "formation_energy_with_fermi_level_at_valence_band_top_eV": {"+4": 1.28, "+3": 1.01, "+2": 0.89, "+1": 1.41, "0": 2.11, "-1": 3.22, "-2": 4.22}, "formation_energy_with_fermi_level_in_mid_gap_eV": 2.11, "growth_for_these_energies": {"favours_the_defect": "most", "chemical_potentials_from_elements_at_0_K_eV": {"Ge": -0.11, "Se": -0.46}, "in_equilibrium_with": ["solid Tl₂Ge₂Se₅ from the Materials Project", "solid Tl₃GeSe₃ (structure by analogy)"]}, "opposite_growth": {"chemical_potentials_from_elements_at_0_K_eV": {"Ge": -0.96, "Se": -0.06}, "in_equilibrium_with": ["solid Tl₄GeSe₄ from the Materials Project", "solid Tl₂GeSe₄ (structure by analogy)"], "adds_to_formation_energy_eV": 1.25}, "unpaired_electrons": {"+2": 0, "+1": 1, "0": 0, "-2": 0}, "capture_of_a_carrier": {"charge_before": 1, "captures": "electron", "zero_phonon_line_eV": 0.89, "relaxation_energy_eV": 0.25, "mean_phonon_energy_meV": 14, "huang_rhys_factor": 18.2, "classical_barrier_to_nonradiative_capture_eV": 0.41, "emission_peak_if_radiative_eV": 0.64, "emission_width_at_300_K_eV": 0.27}}, "structure": {"cell": {"a": 6.893, "b": 6.885, "c": 8.728, "alpha": 91.09, "beta": 110.97, "gamma": 113.61}, "sites": [["Tl", "2i", 0.1126, 0.4422, 0.3322], ["Tl", "2i", 0.2503, 0.1778, 0.8938], ["Ge", "2i", 0.4318, 0.0483, 0.3126], ["Se", "2i", 0.2245, 0.9656, 0.4932], ["Se", "2i", 0.2357, 0.7755, 0.0794], ["Se", "2i", 0.4842, 0.6025, 0.7353]], "relaxed_in": "r²SCAN+rVV10", "starting_structure": "a calculated one from the Materials Project"}, "ground_state": {"method": "r²SCAN+rVV10", "program": "our DFT code", "energy_above_hull_meV_per_atom": 0, "magnetic_order": "none"}, "notes_on_the_results": {"notes": ["Aligned by the mean electrostatic potential, HSE06's valence-band top lies 0.14 eV below r²SCAN+rVV10's, and its conduction-band bottom 0.21 eV above r²SCAN+rVV10's, whose gap is 1.25 eV with the supercell's settings. These values leave out spin–orbit coupling, which narrows the ground state's gap by 0.04 eV. Unless it is said below, a deep level stays put while those edges move, so its depth changes by that edge's shift.", "The level (0/−2) takes more than one electron at once, but there the charge −1 lies 0.05 eV higher, so near that a negative U isn't shown.", "At a charge of −2, it has 1 Ge at 2.44 Å, 1 Se at 2.67 Å and 3 Tl at 2.89 to 3.20 Å, where Se had 1 Ge at 2.32 Å and 3 Tl at 3.08 to 3.32 Å, and lies 0.5 Å off the site, and one Se atom has moved 1.2 Å towards the defect's site. At a charge of 0, it has 1 Se at 2.54 Å, 1 Ge at 2.59 Å and 2 Tl at 3.02 to 3.20 Å, where Se had 1 Ge at 2.32 Å and 1 Tl at 3.08 Å, and lies 0.8 Å off the site, and 2 Se atoms have moved 0.7 to 0.8 Å towards the defect's site. At a charge of +1, with one unpaired electron and 49% of the atoms' spin on one Ge, it has 1 Se at 2.56 Å, 1 Ge at 2.66 Å and 1 Tl at 3.07 Å, where Se had 1 Ge at 2.32 Å and 1 Tl at 3.08 Å (of which 1 Tl is now 3.39 Å away), and lies 0.9 Å off the site, and 2 Se atoms have moved 0.7 to 0.8 Å towards the defect's site. At a charge of +2, it has 2 Se at 2.54 to 2.70 Å and 1 Tl at 2.86 Å, where Se had 1 Ge at 2.32 Å and 1 Tl at 3.08 Å (of which 1 Tl is now 3.93 Å away and 1 Ge is now 3.27 Å away), and lies 1.6 Å off the site, and one Tl atom has moved 0.7 Å off its site.", "At a charge of +4 it or the atoms near it can rearrange, but the best such structure that was found misses being stable by 0.39 eV where it comes nearest: it has 2 Se at 2.52 to 2.62 Å and 1 Tl at 2.86 Å, where Se had 1 Ge at 2.32 Å and 1 Tl at 3.08 Å (of which 1 Tl is now 3.87 Å away and 1 Ge is now 3.32 Å away), and lies 1.7 Å off the site, and one Tl atom has moved 1.0 Å off its site.", "At a charge of +1 the defect can capture an electron from the conduction-band bottom, which frees 0.89 eV. The atoms then move, by 5.8 amu^½ Å in mass-weighted distance, and give 0.25 eV to phonons, so the emission peaks at 0.64 eV. Of that relaxation, 0.11 eV is the correction for the cell's size, mostly for the ions' polarisation beyond it. The motion and its forces are only those within the cell. By the forces that set off that motion, the phonons' mean energy is 14 meV, and so the Huang–Rhys factor is 18. That makes the band 0.14 eV wide at half its height in the cold, and 0.27 eV at 300 K. The two states' parabolas cross 0.41 eV up, which is the classical barrier to capture without light. Any error in HSE06's gap passes into these energies. Stiff modes rule the phonons' mean energy, so the Huang–Rhys factor is a lower bound. In our tests in GaN, this method's emission peaks were 0.15 to 0.9 eV too low.", "The charge +1 is stable by only 0.09 eV, which is within this method's error, so it may not be stable at all. Only the nearest neighbours are listed, so longer bonds may be left out."], "on_the_method": {"known_error": "This sort of defect wasn't checked systematically, but donors' levels deeper than 0.1 eV were 0.4 eV from measured ones on average, and anion vacancies' 0.6 eV; formation energies were 0.5 eV off for Schottky and Frenkel pairs, nearly all in halides, and a like calculation of neutral oxygen vacancies was 0.8 eV off."}}, "run_times": {"this_property": ["Our DFT code, r²SCAN single point (12 atoms, 36 k-points): 15 s on 4 vCPUs (AMD EPYC).", "Our DFT code, r²SCAN single point (12 atoms, 120 k-points): 12 s on 16 vCPUs (AMD EPYC).", "Our DFT code, r²SCAN single point with band energies, 3 runs (12 atoms, 36 k-points): from 11 s (bands at 75 k-points) to 15 s (bands at 106 k-points) on 16 vCPUs (AMD EPYC), summing to 39 s.", "Our DFT code, HSE06 single point with band energies (12 atoms, 48 k-points, bands at 5 k-points): 2.6 min on 32 vCPUs (Intel Xeon).", "Our DFT code, r²SCAN single point with band energies (12 atoms, 60 k-points, bands at 4 k-points): 34 s on 4 vCPUs (Intel Xeon).", "Our DFT code, r²SCAN DFPT Γ-point phonons, permittivity and Born charges with their ground state (12 atoms, 80 k-points, 180-point k-mesh for the density and further k-points of its own for the field's response): 2.4 min on 16 vCPUs (AMD EPYC).", "Our DFT code, r²SCAN DFPT Γ-point phonons with their ground state (12 atoms, 280 k-points): 3.2 min on 16 vCPUs (AMD EPYC).", "pydefect, finite-size charge corrections, 27 runs: 2 to 3 s each on 4 vCPUs, summing to 62 s.", "Its runs, timed or not, include those on the perfect crystal, and any on an element, but not those behind its hull of competing phases."]}}